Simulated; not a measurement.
{"formula": "Sc3CoIn3Sn2", "space_group": "P-62m", "property": "plasma frequency and Fermi velocity", "method": {"name": "r²SCAN", "program": "The DFT code and BoltzTraP2 26.3.1", "known_error": "In our tests on 28 metals, its plasma frequencies missed the measured ones by 13% in the median and were mostly too high, most of all in the magnets Fe and FeSn, at 1.7 and 2.6 times the measured."}, "notes": ["BoltzTraP2 interpolated the bands from 126 irreducible k-points. The sums over the Fermi surface are at 300 K, without spin–orbit coupling. The plasma frequency is Drude's, unscreened. All electrons are taken to have one mean free path λ, which isn't calculated. Correlations that make electrons heavier are left out.", "These are the figures of the magnetic order that is given, and can change much with that order.", "The remaining notes are on the crystal's structure and ground state.", "r²SCAN puts the magnetic metals Cr, Fe and Co too low in energy beside many of their compounds, so one that has been made can seem unstable, most of all where that element is among its competing phases."], "caution": "The crystal's structure or ground state is in some doubt; see the notes after the results.", "values": {"plasma_frequency_eV": 2.54, "rms_fermi_velocity_1e5_m_per_s": 4.13, "resistivity_times_mean_free_path_1e-16_ohm_m2": 33.0, "lowest_plasma_frequency_eV": 2.14, "highest_plasma_frequency_eV": 2.72, "resistivity_times_mean_free_path_along_best_axis_1e-16_ohm_m2": 29.6, "resistivity_times_mean_free_path_along_worst_axis_1e-16_ohm_m2": 42.5}, "structure": {"cell": {"a": 7.362, "c": 4.123}, "sites": [["Sc", "3f", 0.3761, 0, 0], ["Co", "1a", 0, 0, 0], ["In", "3g", 0.7637, 0, 0.5], ["Sn", "2d", "1/3", "2/3", 0.5]], "relaxed_in": "r²SCAN", "starting_structure": "a guess, made by putting other elements into a known structure and scaling its cell"}, "ground_state": {"method": "r²SCAN", "program": "dft", "energy_above_hull_meV_per_atom": 55, "magnetic_order": "antiferromagnetic"}, "notes_on_the_results": {"notes": ["The plasma frequency is 2.72 eV in the ab plane and 2.14 along c, with a root mean square of 2.54. On their own k-mesh, these sums have 0.31 states per eV and atom at the Fermi level.", "The resistivity times λ is 29.6 × 10⁻¹⁶ Ω m² in the ab plane and 42.5 along c, with a harmonic mean of 33.0.", "The remaining notes are on the crystal's structure and ground state.", "Only some starts reach its moments, and DFT often gives such a metal moments that the real one lacks, so this one's may not be real."]}, "run_times": {"this_property": ["r²SCAN single point with band energies, 5 runs (18 atoms, 288 k-points, spin-polarised): from 43 s (bands at 32 k-points) to 4.0 min (bands at 320 k-points) on 16 vCPUs (AMD EPYC), summing to 10 min.", "BoltzTraP2, band interpolation and Boltzmann transport, 3 runs (18 atoms, 14 bands): from 4 s (32 irreducible k-points) to 4 s (126 irreducible k-points) on 4 vCPUs (AMD EPYC), summing to 12 s.", "Together these used 2.7 vCPU-hours."]}}